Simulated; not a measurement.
{"formula": "K2ZrS4", "space_group": "Pbca", "property": "band gap under pressure", "method": {"name": "r²SCAN+rVV10, from cells of slightly less and more volume with the shape and atoms relaxed, at 0 K", "program": "dft", "known_error": "In our tests of r²SCAN on nine mostly stiff crystals without moments, the gap's dE/d ln V was on average 1.0 eV from the measured one and its dE/dP 7 meV per GPa, though a soft crystal's error per GPa can be many times that."}, "notes": ["The remaining notes are on the crystal's structure and ground state.", "The gap in r²SCAN+rVV10 is typically 20 to 30% too narrow, by our tests."], "caution": "Some of these results are doubtful; see the notes after them.", "values": {"gap_slope_with_pressure_meV_per_GPa": -27.7, "gap_slope_with_log_volume_eV": 0.69, "least_direct_gap_slope_with_log_volume_eV": 0.52, "hydrostatic_bulk_modulus_GPa": 24.8}, "structure": {"cell": {"a": 6.714, "b": 22.789, "c": 9.432}, "sites": [["K", "8c", 0.0619, 0.1972, 0.0659], ["K", "8c", 0.2053, 0.5317, 0.3563], ["Zr", "8c", 0.0551, 0.1323, 0.6698], ["S", "8c", 0.0698, 0.161, 0.4052], ["S", "8c", 0.116, 0.5884, 0.0519], ["S", "8c", 0.1302, 0.5662, 0.6639], ["S", "8c", 0.2087, 0.7071, 0.769]], "relaxed_in": "r²SCAN+rVV10", "starting_structure": "a calculated one from the Materials Project"}, "ground_state": {"method": "r²SCAN+rVV10", "program": "dft", "energy_above_hull_meV_per_atom": 0, "band_gap_eV": 2.22, "magnetic_order": "none"}, "notes_on_the_results": {"notes": ["With 2% less and more volume (steps of 0.02 in ln V), and the shape and atoms relaxed, the pressure changes by +0.52 and −0.47 GPa, which is a bulk modulus of 24.8 GPa. Each 1% of volume changes a by 0.24%, b by 0.56% and c by 0.19%.", "The r²SCAN+rVV10 gap changes by −15 meV when squeezed and by +12 meV when stretched, so dE/d ln V is 0.69 eV and dE/dP is −27.7 meV per GPa.", "The least direct gap changes by −9 meV when squeezed and by +12 meV when stretched, so its dE/d ln V is 0.52 eV and its dE/dP is −21.1 meV per GPa.", "A slope of under 1 eV in the volume is within the method's error, so even its sign is unsure."]}, "run_times": {"this_property": ["r²SCAN+rVV10 relaxation in a fixed cell, 6 runs (56 atoms, 30 k-points): from 39 s (1 step) to 2.5 min (6 steps) on 16 vCPUs (Intel Xeon), summing to 9.1 min.", "r²SCAN+rVV10 single point with band energies, 3 runs (56 atoms, 8 k-points): from 45 s (bands at 32 k-points) to 67 s (bands at 33 k-points) on 16 vCPUs (Intel Xeon), summing to 2.8 min.", "Together these used 3.2 vCPU-hours."]}}